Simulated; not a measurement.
{"formula": "Ca5SeS4", "space_group": "C2/m", "property": "point defect", "of": {"defect": "S on Se's site"}, "method": {"name": "HSE06 supercell at one k-point, with the atoms held where r²SCAN left them after a search in PBEsol, and corrected for its size", "program": "VASP 6.6.1, with our DFT code for the band gap and the permittivities, and pydefect 0.10.1 for the correction"}, "notes": ["Charges from +2 to −2 were calculated, in a supercell of 50 atoms whose images lie 10.0 Å apart. There, at one mean-value k-point, away from Γ, VASP relaxed 17 defect structures with PBEsol, and then, with r²SCAN, the best at each charge that the defect held. A relaxation stops, often at its first step in the second functional, once it is predicted to gain under 4 meV more in the first or 8 meV in the second, and that gain is counted. One that runs out of steps may have up to 50 meV left. The size correction (after Kumagai and Oba) uses a static permittivity of 10.9 to 11.0 by axis.", "VASP then ran HSE06 on one of the defect's structures and on the perfect cell, with the atoms held. Those are the states that were stable in r²SCAN or might become so, and the hybrid hasn't tested any other charge. The valence-band top is the perfect cell's highest level, moved by r²SCAN's step from its k-point to the true top, and the gap of 3.2 eV is HSE06's by our DFT code.", "An electron that might trap itself beside it wasn't sought. Only the nearest neighbours are listed, so longer bonds may be left out.", "The remaining notes are on the crystal's structure and ground state.", "The gap in r²SCAN is typically 20 to 30% too narrow, by our tests."], "caution": "Some of these results are doubtful; see the notes after them.", "values": {"host_band_gap_eV": 3.23, "stable_charges": [0], "transition_levels": []}, "structure": {"cell": {"a": 13.471, "b": 4.06, "c": 9.952, "beta": 119.5}, "sites": [["Ca", "2a", 0, 0, 0], ["Ca", "4i", 0.2022, 0, 0.805], ["Ca", "4i", 0.3968, 0, 0.6038], ["Se", "2c", 0, 0, 0.5], ["S", "4i", 0.2004, 0, 0.298], ["S", "4i", 0.4006, 0, 0.0993]], "relaxed_in": "r²SCAN", "starting_structure": "a calculated one from the Alexandria database"}, "ground_state": {"method": "r²SCAN", "program": "our DFT code", "energy_above_hull_meV_per_atom": 6, "magnetic_order": "none"}, "notes_on_the_results": {"notes": ["The defect is neutral at every Fermi level, with no level found in the gap. No positive state was found to be stable in the gap. No negative state was found to be stable in the gap.", "Counting from the valence-band top, the study from r²SCAN's energies, in the same gap, has no level in the gap.", "At a charge of 0, it has 6 Ca at 2.87 Å, where Se had 6 Ca at 2.92 Å.", "HSE06 often makes so wide a gap too narrow, by a few tenths of an eV or, in the widest, by over 2 eV, so levels may lie further from one edge or both than is given, and one just inside the true gap may be missed."], "on_the_method": {"known_error": "This sort of defect wasn't checked systematically, but donors' levels deeper than 0.1 eV were 0.3 eV from measured ones on average, and anion vacancies' 0.5 eV."}}, "run_times": {"this_property": ["Our DFT code, r²SCAN single point (10 atoms, 48 k-points): 5 s on 4 vCPUs (AMD EPYC).", "Our DFT code, HSE06 single point with band energies (10 atoms, 54 k-points, bands at 2 k-points): 95 s on 16 vCPUs (AMD EPYC).", "Our DFT code, r²SCAN single point with band energies (10 atoms, 108 k-points, bands at 4 k-points): 15 s on 4 vCPUs (AMD EPYC).", "Our DFT code, r²SCAN DFPT Γ-point phonons, permittivity and Born charges with their ground state (10 atoms, 48 k-points, further k-points of its own for the field's response): 38 s on 16 vCPUs (AMD EPYC).", "pydefect, finite-size charge corrections, 20 runs: 2 to 3 s each on 4 vCPUs (Intel Xeon), summing to 44 s.", "Its runs, timed or not, include those on the perfect crystal, and the semilocal search for the defect's structures."]}}